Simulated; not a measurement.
{"formula": "Hf2Zn2Al", "space_group": "Cmmm", "property": "orbital make-up of the electronic states", "method": {"name": "r²SCAN, with Löwdin's projections of the states", "program": "our DFT code", "known_error": "In our tests on 61 crystals, our DFT code and VASP agreed within 0.05 eV on a centre and 1 point on a share nine times in ten, but another choice of orbitals often changes a share by 10 to 60% of itself, and typically moves a centre by 0.1 eV, or by 0.3 for an early metal's d and 0.7 for a metal's p."}, "notes": ["Our DFT code projects the states on free atoms' orbitals, made orthogonal by Löwdin's method, and our own script averages over energy, so counts and shares are approximate.", "A shell's centre is the mean energy of the middle 80% of its filled states, over all its element's atoms, and its marks are the means around their 10% and 90% points. Its count includes its share of the bonds, so a formally empty shell has one too.", "In our tests against measurement (in arXiv:1505.05245 and arXiv:2007.11150), r²SCAN put the d states of Zn and Cd 1.6 to 3.2 eV too high.", "Energies are from the Fermi level, and states are counted down to −17 eV. A shell may have gaps between its marks, so its centre is a mean and needn't be a level. Weight in a distant band can pull a mark far out, and the centre too.", "Densities of states are of both spins, and are converged to about 5%, except beside narrow peaks and in dips. Those at the Fermi level are averaged over about 0.1 eV, so beside a steep edge they take in its tail.", "The rest of the states lies in shells that aren't named, such as most elements' outer s, or in no orbital, as between the atoms. Most metals' empty p shells aren't projected on, so their neighbours' counts and shares take in part of that weight.", "These states are calculated without spin–orbit coupling, which would split Hf 5d."], "values": {"filled_shells": {"Hf 5d": {"electrons_per_atom": 3.5, "centre_eV": -1.94, "lower_mark_eV": -5.7, "upper_mark_eV": -0.3}, "Zn 3d": {"electrons_per_atom": 9.9, "centre_eV": -7.4, "lower_mark_eV": -7.8, "upper_mark_eV": -6.9}, "Al 3p": {"electrons_per_atom": 2.6, "centre_eV": -2.86, "lower_mark_eV": -6.6, "upper_mark_eV": -0.7}}, "states_at_the_fermi_level_per_eV_per_atom": 0.45, "mean_states_per_eV_per_atom_in_ranges_from_the_fermi_level": {"−1.5 to 0 eV": 0.67, "−0.3 to 0 eV": 0.58, "0 to 0.3 eV": 0.35, "0 to 1.5 eV": 0.41}, "shares_at_the_fermi_level_percent": {"Hf 5d": 75, "Al 3p": 7, "Zn 3d": 2, "the rest": 16}, "states_at_the_fermi_level_per_eV_per_atom_of_its_element": {"Hf 5d": 0.84, "Zn 3d": 0.019, "Al 3p": 0.16}}, "structure": {"cell": {"a": 4.236, "b": 13.199, "c": 3.084}, "sites": [["Hf", "4i", 0, 0.1162, 0], ["Zn", "4j", 0, 0.3005, 0.5], ["Al", "2c", 0.5, 0, 0.5]], "relaxed_in": "r²SCAN", "starting_structure": "a calculated one from the Alexandria database"}, "ground_state": {"method": "r²SCAN", "program": "our DFT code", "energy_above_hull_meV_per_atom": 26, "magnetic_order": "none"}, "notes_on_the_results": {"notes": ["Within 1.5 eV of the Fermi level the density of states, per eV and atom and averaged over about 0.1 eV, is highest (0.90) at −0.65 eV. It stays above half of that from −1.58 to −0.03 eV, which reaches beyond those 1.5 eV. Within 1.5 eV of the Fermi level it is lowest (0.32) at +1.35 eV."]}, "run_times": {"this_property": ["Our DFT code, r²SCAN single point with density of states (5 atoms, 972 k-points, 5,376-point k-mesh for the density of states): 21 s on 16 vCPUs (AMD EPYC)."]}}